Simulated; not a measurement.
{"formula": "Os", "space_group": "P6_3/mmc", "property": "the elastic constants, and the bulk, shear and Young's moduli", "method": {"name": "small strains, starting from the crystal as relaxed in AM05", "program": "VASP 6.6.1", "run_in": "AM05", "as_run": ["VASP strained the relaxed crystal, in AM05."], "in_general": "The cell is strained slightly along each independent direction, its atoms are relaxed, and the elastic constants are read from the stresses, in the ground state's own method and magnetic order. The moduli are Hill's means for a dense polycrystal at 0 K. They say how a perfect crystal gives at first, and nothing of when it yields or breaks. Our DFT code, VASP or ABINIT gives the forces and stresses, and our own scripts fit the constants to them. Outside our DFT code they also relax the atoms, and they correct VASP's stress for its cutoff."}, "notes": ["VASP strained the relaxed crystal, in AM05."], "structure": {"cell": {"a": 2.722, "c": 4.3}, "sites": [["Os", "2c", "1/3", "2/3", 0.25]], "relaxed_in": "AM05", "starting_structure": "a measured one from the Crystallography Open Database"}, "values": {"bulk_modulus_in_GPa": 444, "shear_modulus_in_GPa": 289, "Young's_modulus_in_GPa": 713}, "notes_on_the_results": {"notes": ["Elastic constants in GPa (atoms relaxed under strains of about 2%, x along a and y in the plane of a and b): C₁₁ = 813, C₁₂ = 248, C₁₃ = 241, C₃₃ = 913, C₄₄ = 282.", "A polycrystal, by Hill's mean: bulk modulus 444 GPa, shear modulus 289 GPa, Young's modulus 713 GPa, Poisson's ratio 0.23."]}, "run_times": {"this_calculation": ["The learned potential PET-OMat, finite-difference Hessian to precondition DFT's relaxation, 4 runs (2 atoms): 1 to 10 s each on 4 vCPUs (AMD EPYC), summing to 21 s.", "VASP, AM05 relaxation in a fixed cell for the elastic constants, 4 runs (2 atoms, 17,100 k-points): from 36 s (1 step) to 8.3 min (2 steps) on 16 vCPUs, summing to 17 min.", "Together these used 4.6 vCPU-hours."]}}